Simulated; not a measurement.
{"material": "amorphous B₀.₆Sm₀.₄O₁.₅ on monolayer WSe₂", "family": "amorphous insulators on monolayer channels", "design": {"channel": "WSe2", "host": "B", "guest": "Sm", "share": 0.4, "nitrogen": 0}, "what": "one cell of amorphous B₀.₆Sm₀.₄O₁.₅", "formula": "Sm18B28O69", "method": "Quenched from the melt with the learned potential PET-MAD, which also gave the vibrations, and relaxed with its cell in r²SCAN (our DFT code). The gap with vibrations is from one snapshot, so its difference from the gap at rest is noisy. A gap is at Γ. It passes over one filled level for every 20 anions, and up to as many empty ones that are spread over fewer than ten atoms. The optical permittivity is from r²SCAN in VASP.", "check_against_measurements": {"summary": "This method failed its check, against 20 barriers for holes by photoemission on MoS₂ and WS₂ of one or more layers. A change of insulator was 1.31 eV off (root mean square), where 0.5 was allowed and predicting no change gives 1.28. The values were 1.0 eV off, and the worst, one each of TiO₂ and ZnO, 2.5 eV. Three changes of channel on silica were 0.95 eV off, against 0.57. Six conduction edges by internal photoemission were from 0.4 eV too low to 1.4 eV too high. These figures are from before hydrogen was tethered to the anions in the melt. The channel's gap, which the barrier for electrons subtracts, is unchecked, as are the density, the permittivity and the bonds.", "properties": {}}, "known_limit": "Where our DFT code holds a lanthanide's 4f shell in the core, it uses pslibrary's PAW files with an added f projector. That projector was set by agreement with VASP, so a repeat in VASP isn't wholly independent.", "caveats": ["The learned potential treated Sm as Y. DFT has Sm with its 4f shell in the core, so the edges leave out any 4f levels.", "By our own rule, a cell is partly crystallised if its cations' strongest Bragg peak is over half a perfect crystal's. Glassy ones have 0.15 to 0.4 of it, and some lie between.", "The hybrid's gaps of these glasses can miss those of real films by about 2 eV either way. Silica's is 9.9 eV against a measured 8.9 (Afanas'ev and Stesmans, 2000)."], "quench_ps": 14.4, "partly_crystallised": false, "density_g_cm3": 4.064, "optical_permittivity_zz": 2.705, "gap_ev": {"r2scan": 5.017, "hse06": 6.015, "dielectric_dependent_pbe0": 7.837, "dielectric_dependent_pbe0_with_vibrations": 7.425}, "cations": {"B": {"anions_around": 2.964, "median_bond_angstrom": 1.368}, "Sm": {"anions_around": 7.0, "median_bond_angstrom": 2.402}}, "largest_force_left_ev_angstrom": 0.048, "structure_from_learned_potential": {"lattice_angstrom": [[11.645, 0.0, 0.0], [0.0, 11.645, 0.0], [0.0, 0.0, 11.645]], "sites_fractional": [["O", 0.4527, 0.1005, 0.1578], ["B", 0.9338, 0.8875, 0.0535], ["O", 0.4721, 0.5595, 0.1697], ["O", 0.9875, 0.1346, 0.7349], ["B", 0.9876, 0.6554, 0.4843], ["O", 0.7759, 0.0936, 0.0455], ["Sm", 0.8578, 0.2718, 0.0862], ["Sm", 0.6272, 0.671, 0.1752], ["B", 0.4223, 0.453, 0.9193], ["O", 0.6938, 0.4271, 0.9027], ["O", 0.6662, 0.2745, 0.7699], ["B", 0.1298, 0.5878, 0.937], ["O", 0.27, 0.0988, 0.0689], ["Sm", 0.1877, 0.4581, 0.6064], ["O", 0.1194, 0.9957, 0.6749], ["Sm", 0.1649, 0.18, 0.7722], ["B", 0.5943, 0.7787, 0.6065], ["B", 0.7485, 0.0879, 0.4025], ["O", 0.6729, 0.2526, 0.1721], ["Sm", 0.7488, 0.6089, 0.611], ["O", 0.1898, 0.6722, 0.8948], ["O", 0.4184, 0.2138, 0.496], ["O", 0.2219, 0.7383, 0.1553], ["O", 0.7206, 0.0431, 0.507], ["O", 0.6715, 0.1708, 0.3586], ["Sm", 0.5222, 0.0536, 0.4942], ["O", 0.0024, 0.7901, 0.0171], ["O", 0.8937, 0.356, 0.7309], ["Sm", 0.6269, 0.0601, 0.1701], ["O", 0.9514, 0.4471, 0.1671], ["O", 0.7825, 0.5399, 0.238], ["Sm", 0.0137, 0.0473, 0.2663], ["O", 0.1089, 0.3344, 0.3388], ["O", 0.7069, 0.8017, 0.5995], ["O", 0.2928, 0.4731, 0.191], ["O", 0.517, 0.8671, 0.5774], ["O", 0.5587, 0.958, 0.3336], ["B", 0.7684, 0.5938, 0.3517], ["Sm", 0.3322, 0.6438, 0.2813], ["O", 0.6068, 0.8618, 0.164], ["O", 0.4046, 0.4178, 0.0301], ["B", 0.9171, 0.7182, 0.7692], ["B", 0.6311, 0.5222, 0.9417], ["O", 0.0144, 0.1949, 0.149], ["B", 0.6791, 0.3926, 0.791], ["B", 0.4255, 0.3063, 0.5662], ["Sm", 0.9407, 0.4029, 0.3831], ["O", 0.8676, 0.281, 0.5451], ["O", 0.1983, 0.2695, 0.6117], ["O", 0.562, 0.6701, 0.6346], ["O", 0.001, 0.8743, 0.3939], ["B", 0.885, 0.5392, 0.1747], ["O", 0.6604, 0.4671, 0.7042], ["O", 0.8291, 0.0384, 0.3373], ["B", 0.2527, 0.0138, 0.9933], ["B", 0.4062, 0.8491, 0.5345], ["O", 0.5173, 0.5282, 0.8951], ["O", 0.0962, 0.6554, 0.5398], ["O", 0.9129, 0.6501, 0.1305], ["O", 0.1931, 0.7446, 0.3837], ["B", 0.9725, 0.6765, 0.0301], ["B", 0.0089, 0.0367, 0.6713], ["O", 0.4946, 0.3066, 0.6662], ["B", 0.1767, 0.6482, 0.4493], ["B", 0.2123, 0.8529, 0.1298], ["O", 0.829, 0.2864, 0.2921], ["O", 0.3614, 0.4227, 0.8274], ["O", 0.842, 0.6407, 0.7735], ["O", 0.9354, 0.3336, 0.9288], ["Sm", 0.1579, 0.3236, 0.1502], ["O", 0.991, 0.7961, 0.7666], ["Sm", 0.4662, 0.5112, 0.6954], ["O", 0.7758, 0.521, 0.4415], ["B", 0.5792, 0.2313, 0.6999], ["B", 0.7225, 0.2476, 0.2756], ["O", 0.6723, 0.5987, 0.0132], ["Sm", 0.7982, 0.1343, 0.6789], ["O", 0.3533, 0.9443, 0.4962], ["O", 0.7797, 0.0592, 0.8427], ["O", 0.1709, 0.479, 0.9687], ["B", 0.2994, 0.7134, 0.6367], ["O", 0.1482, 0.9205, 0.1994], ["B", 0.3922, 0.4813, 0.1296], ["B", 0.5443, 0.8621, 0.2671], ["O", 0.2249, 0.0293, 0.8817], ["B", 0.1505, 0.383, 0.9053], ["O", 0.9975, 0.436, 0.5699], ["B", 0.8151, 0.0373, 0.9485], ["O", 0.986, 0.6119, 0.3742], ["O", 0.0853, 0.3917, 0.7997], ["O", 0.2911, 0.2086, 0.2336], ["O", 0.2987, 0.6039, 0.6741], ["B", 0.966, 0.3624, 0.8244], ["O", 0.8997, 0.7038, 0.5399], ["O", 0.0107, 0.5942, 0.9608], ["Sm", 0.0401, 0.7636, 0.2539], ["O", 0.2351, 0.5515, 0.4318], ["O", 0.7329, 0.7038, 0.3467], ["O", 0.4826, 0.7649, 0.2921], ["O", 0.2441, 0.8051, 0.6801], ["Sm", 0.1568, 0.9103, 0.504], ["O", 0.2527, 0.8957, 0.0243], ["O", 0.3758, 0.4101, 0.5506], ["B", 0.3435, 0.1344, 0.1574], ["O", 0.1361, 0.0696, 0.412], ["O", 0.5899, 0.1251, 0.6614], ["B", 0.9225, 0.3558, 0.6137], ["O", 0.9226, 0.9918, 0.6064], ["O", 0.9005, 0.9513, 0.9629], ["O", 0.3641, 0.7389, 0.5365], ["Sm", 0.8328, 0.8781, 0.4757], ["O", 0.92, 0.901, 0.166], ["Sm", 0.2307, 0.2234, 0.4233], ["Sm", 0.1569, 0.8465, 0.8373], ["O", 0.18, 0.2792, 0.9419]]}, "structure_after_r2scan": {"lattice_angstrom": [[12.319, -0.412, -0.134], [-0.412, 11.548, 0.116], [-0.134, 0.116, 11.83]], "sites_fractional": [["O", 0.4624, 0.1155, 0.1317], ["B", 0.9364, 0.8945, 0.0637], ["O", 0.4396, 0.5743, 0.154], ["O", 0.0003, 0.1402, 0.7427], ["B", 0.9908, 0.6395, 0.4808], ["O", 0.7781, 0.0841, 0.0501], ["Sm", 0.8753, 0.2688, 0.0735], ["Sm", 0.6042, 0.6584, 0.1948], ["B", 0.397, 0.4462, 0.918], ["O", 0.6799, 0.4397, 0.9113], ["O", 0.6764, 0.2981, 0.7693], ["B", 0.1138, 0.5841, 0.9539], ["O", 0.2802, 0.1204, 0.0634], ["Sm", 0.1998, 0.4605, 0.6267], ["O", 0.1055, 0.9873, 0.6889], ["Sm", 0.1794, 0.1757, 0.7668], ["B", 0.5909, 0.7688, 0.539], ["B", 0.7687, 0.0712, 0.4176], ["O", 0.7089, 0.2555, 0.1833], ["Sm", 0.7279, 0.589, 0.554], ["O", 0.1793, 0.6672, 0.9125], ["O", 0.4395, 0.2335, 0.4965], ["O", 0.2131, 0.7565, 0.1712], ["O", 0.7288, 0.0365, 0.52], ["O", 0.7062, 0.1514, 0.3556], ["Sm", 0.5402, 0.0719, 0.4858], ["O", 0.0023, 0.799, 0.0295], ["O", 0.9035, 0.3477, 0.7039], ["Sm", 0.625, 0.0649, 0.1631], ["O", 0.9197, 0.4505, 0.1741], ["O", 0.7669, 0.5513, 0.2305], ["Sm", 0.0181, 0.0776, 0.285], ["O", 0.1139, 0.292, 0.3136], ["O", 0.6844, 0.7754, 0.4799], ["O", 0.2743, 0.4742, 0.1928], ["O", 0.5304, 0.8684, 0.5464], ["O", 0.5368, 0.9729, 0.3212], ["B", 0.7321, 0.5126, 0.3397], ["Sm", 0.3186, 0.6504, 0.2869], ["O", 0.6093, 0.8578, 0.1852], ["O", 0.3625, 0.4215, 0.0278], ["B", 0.8815, 0.7617, 0.7447], ["B", 0.6099, 0.5182, 0.953], ["O", 0.026, 0.1881, 0.1208], ["B", 0.6777, 0.415, 0.7987], ["B", 0.4415, 0.3214, 0.57], ["Sm", 0.9701, 0.389, 0.3672], ["O", 0.8985, 0.2583, 0.5275], ["O", 0.2146, 0.2716, 0.6082], ["O", 0.5605, 0.6685, 0.5945], ["O", 0.0114, 0.8735, 0.4167], ["B", 0.8662, 0.5455, 0.1779], ["O", 0.6649, 0.4965, 0.7168], ["O", 0.8501, 0.0202, 0.3709], ["B", 0.2585, 0.0254, 0.9969], ["B", 0.4167, 0.8661, 0.5431], ["O", 0.5022, 0.5044, 0.9026], ["O", 0.0912, 0.654, 0.5426], ["O", 0.9029, 0.6573, 0.1357], ["O", 0.195, 0.7483, 0.3966], ["B", 0.9696, 0.6833, 0.0442], ["B", 0.0056, 0.0352, 0.6919], ["O", 0.5094, 0.3216, 0.6699], ["B", 0.1711, 0.649, 0.4591], ["B", 0.2091, 0.8735, 0.1468], ["O", 0.8755, 0.2347, 0.282], ["O", 0.3409, 0.4217, 0.8226], ["O", 0.7902, 0.7504, 0.6942], ["O", 0.9246, 0.3414, 0.9031], ["Sm", 0.1856, 0.2962, 0.1262], ["O", 0.9757, 0.7712, 0.7874], ["Sm", 0.4713, 0.528, 0.7024], ["O", 0.7937, 0.4568, 0.4151], ["B", 0.5952, 0.2529, 0.6963], ["B", 0.7657, 0.2238, 0.2755], ["O", 0.6399, 0.5991, 0.0246], ["Sm", 0.8062, 0.1441, 0.6864], ["O", 0.3717, 0.9676, 0.5238], ["O", 0.7851, 0.0603, 0.8515], ["O", 0.1425, 0.4692, 0.9736], ["B", 0.3011, 0.7294, 0.6565], ["O", 0.1544, 0.9413, 0.2134], ["B", 0.3619, 0.4907, 0.1242], ["B", 0.537, 0.8658, 0.274], ["O", 0.2379, 0.0307, 0.8847], ["B", 0.1305, 0.3813, 0.899], ["O", 0.0243, 0.4202, 0.5568], ["B", 0.8151, 0.031, 0.9563], ["O", 0.9986, 0.6021, 0.3717], ["O", 0.0789, 0.3975, 0.7906], ["O", 0.3232, 0.2094, 0.234], ["O", 0.3094, 0.6192, 0.6933], ["B", 0.9648, 0.3624, 0.8028], ["O", 0.8981, 0.6711, 0.5253], ["O", 0.0072, 0.5965, 0.9874], ["Sm", 0.0416, 0.7759, 0.2649], ["O", 0.2269, 0.5539, 0.4466], ["O", 0.6379, 0.5573, 0.3688], ["O", 0.4743, 0.7676, 0.3039], ["O", 0.2396, 0.8102, 0.6977], ["Sm", 0.1729, 0.9109, 0.518], ["O", 0.2495, 0.9122, 0.041], ["O", 0.3873, 0.4197, 0.5595], ["B", 0.3621, 0.1456, 0.1499], ["O", 0.1559, 0.0741, 0.4257], ["O", 0.6086, 0.1501, 0.6531], ["B", 0.9461, 0.3404, 0.5938], ["O", 0.9128, 0.9855, 0.6459], ["O", 0.8908, 0.9445, 0.9714], ["O", 0.3597, 0.7616, 0.5581], ["Sm", 0.8519, 0.8712, 0.5075], ["O", 0.9346, 0.9164, 0.1731], ["Sm", 0.2532, 0.2344, 0.4208], ["Sm", 0.1444, 0.8433, 0.851], ["O", 0.1626, 0.2768, 0.927]]}, "run_times": ["r²SCAN and HSE06 on the channel in our DFT code, 2 runs (3 to 12 atoms): 24 to 45 s each on 16 vCPUs (AMD EPYC, Intel Xeon).", "melt, quench and vibrations of the glass with PET-MAD, 6 runs (115 atoms): 2,542 to 2,805 s each on 4 vCPUs (AMD EPYC).", "r²SCAN relaxation of the glass in our DFT code, 6 runs (115 atoms): 253 to 701 s each on 16 vCPUs (AMD EPYC, Intel Xeon).", "levels of the glass in our DFT code, once with HSE06 and twice with dielectric-dependent PBE0, 6 runs (115 atoms): 222 to 507 s each on 16 vCPUs (AMD EPYC, Intel Xeon).", "melt and quench of the film with PET-MAD, 16 runs (147 atoms): 1,626 to 2,981 s each on 4 vCPUs (AMD EPYC).", "relaxation of the sheet on the film with PET-MAD and D3, 16 runs (183 atoms): 457 to 768 s each on 4 vCPUs (AMD EPYC).", "r²SCAN+rVV10 relaxation of the stack in our DFT code, 16 runs (183 atoms): 88 to 187 s each on 16 vCPUs (AMD EPYC, Intel Xeon)."]}